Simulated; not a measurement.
{"film": "amorphous InGaZnO₄ of low density (5.53 g/cm³)", "defect": "an oxygen vacancy", "method": "Plane-wave PAW DFT in VASP 6.6.1, with the potentials In_d, Ga_d_GW, Zn, O and H, at 450 eV, in a periodic amorphous cell of about 72 metal atoms, made self-consistent at the one k-point (¼, ¼, ¼). Each run begins with a rough one in PBEsol, which in a charged cell gives a BRMIX warning, as it starts from neutral atoms. Every run is a single point at a structure that r²SCAN relaxed in our DFT code, in a cell that a learned potential had quenched. A defect's structure is a minimum from a search about one site. It needn't be the lowest there, nor its charge the stable one. The cell has one defect for about 100 O, and a uniform background cancels any charge. Its O are matched to the perfect film's by the least movement, which also names any vacant site, and a distance from the defect is from the nearest of that site and its H. r²SCAN and LAK are meta-GGAs, and HSE06 is a screened hybrid. A quadrupole coupling, as NMR sees it, is C_Q = eQV_zz/h, where V_zz is the largest principal value in size of the electric field gradient at the nucleus, with the atoms at rest and no spin. η is that tensor's asymmetry, from 0 to 1, and near 1 the sign of C_Q means little. Q is 2.85783 for ²H, −25.58 for ¹⁷O, 772 for ¹¹⁵In, 107 for ⁷¹Ga and 122 for ⁶⁷Zn, in mb (Pyykkö, Mol. Phys. 116, 1328, 2018), the last good to 8%. The cores are frozen, so their polarisation is left out. The atoms described are any H, any hydroxyl's O, the nearest metal to any H on metal and, where electrons are trapped, the nearby metal or pair of metals whose spheres gain most s electrons in r²SCAN. Beside an H, those must also match the metals that hold the electrons in our DFT code. If that leaves no O or no metal, the most changed one is added, which is that within 4 Å whose 1s level the defect moves most, up or down. In, Ga and Zn count as bonded to O within 2.65, 2.35 and 2.5 Å, and to H within 2.45, 2.2 and 2.25, and H to O within 1.3.", "film's_making": "The film is modelled by 8 cubic, periodic and stoichiometric cells of 168 atoms, with no surface and no hydrogen of their own. A learned potential cooled each from a melt, at 10 K/ps from 1,900 to 700 K, in a swollen box that it then released, which left it less dense, with wider voids. r²SCAN relaxed the cells to zero pressure, though a cube keeps a shear stress of about 1 GPa, and aged them: it put a vacancy (neutral, and +2) or a proton at each O, or a hydride beside each metal atom, relaxed, undid that and relaxed again, and kept any form that was over 0.04 eV lower with no O–O or metal–metal bond. A wider search can still find lower ones. A sputtered or ALD film isn't made so, and its structure may differ.", "known_errors": "Against PySCF's r²SCAN with all electrons in 11 small molecules, the gradients at In, Ga and Zn were on average 10 to 12% too small with the usual potentials, and 2 to 4% with semicore ones, which free the next s and p shells. With either they were about 4% too small at O, and 3% too large at H. In four cells of amorphous InGaZnO₄, semicore potentials raised In's by 10%, Ga's by 9% and Zn's by 4%. No value here is corrected for that. In five defects' cells with the usual potentials, a cutoff of 600 eV or four k-points moved an element's in r²SCAN by under 1% on average. No larger cell was tried, and no second code has repeated a film.", "lab_check": "Against seven measured couplings of Zn, Ga and O in crystalline oxides and hydroxides, r²SCAN's median miss was 20%, which misses our bar of 15%, LAK's 20% and HSE06's 18%. r²SCAN's were 20 to 26% too small at three Ga, 43% at the one Zn, and up to 17% too large at three O. With semicore potentials, which we tried afterwards, its median miss was 18%. We found none at In or H, or in a film.", "series": "Quadrupole couplings: oxygen vacancies in amorphous InGaZnO₄ of low density (5.53 g/cm³)", "cell": {"name": "cell 1, site 158", "atoms_with_no_defect": "In24 Ga24 Zn24 O96", "side_Å": 13.11, "film's_density_g/cm³": 5.53}, "charge": "0", "metals_about_the_vacant_site_in_the_perfect_film": "In2Ga", "atoms_within_4_Å_of_the_defect_or_described_below,_by_their_numbers_in_this_cell,_xyz_in_Å": "the vacant site: 0.00 0.00 0.00; In 23: 1.00 0.96 0.66; Ga 38: -0.87 -0.99 1.01; In 17: 0.73 -0.53 -2.29; O 100: 1.95 1.01 -1.41; O 125: -1.20 0.27 -2.34; O 138: 0.16 -2.59 1.00; O 136: -2.43 -1.61 0.14; O 83: 2.24 -1.69 -1.15; O 124: 2.87 -0.19 1.01; Zn 55: 2.11 -2.00 1.24; O 132: -1.98 -0.45 2.45; O 122: 0.81 3.11 0.79; O 149: 1.04 1.40 2.85; In 11: -3.10 -0.45 -1.53; O 153: 0.05 -2.68 -2.27; Zn 69: 3.67 -0.33 -0.98; O 109: 1.47 -1.69 3.30", "nuclei": [{"nucleus": "¹⁷O of atom 122", "is": "the most changed O within 4 Å", "neighbours_(and_how_many_O_each_metal_has)": "Ga at 1.81 Å (4 O), Zn at 1.92 Å (4 O), In at 2.17 Å (4 O)", "from_the_defect_Å": 3.32, "in_the_perfect_film": "Ga at 1.84 Å (4 O), Zn at 1.98 Å (4 O), In at 2.17 Å (5 O), Ga at 2.27 Å (5 O)", "moved_from_there_Å": 0.38, "in_the_perfect_film_in_r²SCAN": {"C_Q_MHz": -2.98, "η": 0.47}, "C_Q_MHz": {"r²SCAN": 4.19, "LAK": 3.84, "HSE06": 4.39}, "η": {"r²SCAN": 0.81, "LAK": 0.85, "HSE06": 0.82}}, {"nucleus": "¹¹⁵In of atom 23", "is": "a metal with a share of the trapped electrons", "neighbours": "O at 2.17, 2.22, 2.23 and 2.27 Å; nearest metal Ga at 2.73 Å", "from_the_defect_Å": 1.53, "in_the_perfect_film": "O at 2.08, 2.09, 2.13, 2.14 and 2.17 Å; nearest metal Zn at 3.08 Å", "moved_from_there_Å": 0.63, "s_electrons_gained_in_r²SCAN": 0.1, "in_the_perfect_film_in_r²SCAN": {"C_Q_MHz": -182, "η": 0.62}, "C_Q_MHz": {"r²SCAN": -158, "LAK": -172, "HSE06": -174}, "η": {"r²SCAN": 0.5, "LAK": 0.45, "HSE06": 0.48}}, {"nucleus": "⁷¹Ga of atom 38", "is": "a metal with a share of the trapped electrons", "neighbours": "O at 1.89, 1.89 and 1.91 Å; nearest metal In at 2.73 Å", "from_the_defect_Å": 1.66, "in_the_perfect_film": "O at 1.82, 1.86, 1.86 and 1.88 Å; nearest metal Zn at 3.19 Å", "moved_from_there_Å": 0.21, "s_electrons_gained_in_r²SCAN": 0.08, "in_the_perfect_film_in_r²SCAN": {"C_Q_MHz": 16.8, "η": 0.64}, "C_Q_MHz": {"r²SCAN": 20.8, "LAK": 21.3, "HSE06": 21.3}, "η": {"r²SCAN": 0.48, "LAK": 0.55, "HSE06": 0.48}}], "other_atoms_within_4_Å": {"columns": "the atom (and its neighbours), its distance from the defect in Å, C_Q in MHz in the perfect film in r²SCAN, the same here in r²SCAN, LAK and HSE06, and η here in r²SCAN", "rows": ["In 17 (5 O, was 6 O) 2.47 -161 173 170 181 0.62", "O 100 (In3Zn) 2.61 2.93 3.07 2.90 3.24 0.90", "O 125 (In3) 2.65 5.92 5.62 5.17 5.91 0.48", "O 138 (GaZn3) 2.78 -2.42 -2.26 -2.15 -2.33 0.14", "O 136 (In3Ga) 2.92 3.21 4.10 3.82 4.27 0.60", "O 83 (InGaZn2) 3.03 2.28 3.00 2.85 3.17 0.65", "O 124 (In2Zn2) 3.05 2.42 2.65 2.57 2.74 0.84", "Zn 55 (5 O) 3.16 14.9 18.4 18.9 19.0 0.92", "O 132 (InGa2) 3.18 5.12 5.15 4.73 5.41 0.46", "O 149 (InGaZn2, was InGaZn) 3.34 4.20 2.69 -2.43 2.88 0.92", "In 11 (6 O) 3.49 -155 -116 -112 121 1.00", "O 153 (InGa2Zn) 3.51 -3.48 -3.60 -3.34 -3.75 0.63", "Zn 69 (5 O) 3.82 28.1 22.5 23.1 22.7 0.35", "O 109 (Ga2Zn) 3.98 4.97 4.82 4.47 5.02 0.49"]}, "run_times": ["r²SCAN ground state, with core levels and field gradients, in VASP, 2 runs (167 to 168 atoms): 1,008 to 1,068 s each on 16 vCPUs (AMD EPYC, Intel Xeon).", "LAK ground state, with core levels and field gradients, in VASP (167 atoms): 945 s on 16 vCPUs (AMD EPYC).", "HSE06 ground state, with core levels and field gradients, in VASP (167 atoms): 2,677 s on 16 vCPUs (Intel Xeon)."]}